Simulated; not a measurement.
{"formula": "Sn3N4", "space_group": "Fd-3m", "property": "the band gap in LAK, TASK, mTASK or HLE17, semilocal stand-ins for a hybrid", "method": {"name": "a meta-GGA made for gaps, starting from the crystal as relaxed in r²SCAN", "program": "VASP 6.6.1", "settings": {"functional": "HLE17"}, "run_in": "HLE17", "in_general": "Each meta-GGA is self-consistent on the ground state's structure and magnetic order, without spin–orbit coupling. In our tests against measured gaps, mean errors for s–p semiconductors and wide-gap insulators were: TASK +0.1 and −0.5 eV, mTASK +0.4 and +0.5, LAK −0.2 and −2.4, HLE17 −0.3 and −1.7, and r²SCAN −0.6 and −2.5. All were low for oxides with empty d shells, and TASK averaged −0.7 in oxides and fluorides. VASP gives the levels, and our own scripts find the band edges. Any check in GPAW calls Libxc through a wrapper of our own for LAK and HLE17, and makes some of its PAW files afresh.", "caveats": ["HLE17's authors scaled its exchange and correlation empirically, partly to match semiconductors' measured band gaps, and this crystal may have been among those used."]}, "values": {"band_gap_in_HLE17_in_eV": 0.54, "excess_of_the_least_direct_gap_over_the_band_gap_in_HLE17_in_eV": 0}, "structure": {"origin_choice": 2, "cell": {"a": 9.037}, "sites": [["Sn", "8a", 0.125, 0.125, 0.125], ["Sn", "16d", 0.5, 0.5, 0.5], ["N", "32e", 0.259, 0.259, 0.259]], "relaxed_in": "r²SCAN", "starting_structure": "a calculated one from the Materials Project"}, "notes_on_the_results": {"notes": ["Band gap in HLE17, by VASP, on the structure that r²SCAN gave: 0.54 eV, direct, at Γ.", "Band gap in r²SCAN itself, by our DFT code in the ground state: 0.92 eV, direct, at Γ."]}, "run_times": {"this_calculation": ["VASP, HLE17 ground state and band-edge search (14 atoms, 5×5×5 k-mesh): 2.5 min on 16 vCPUs (AMD EPYC)."]}}